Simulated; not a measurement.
{"formula": "Zn3P2S8", "space_group": "P-3m1", "property": "effective masses", "method": {"name": "r²SCAN without spin–orbit coupling or phonons, as the bare bands' conductivity masses, averaged over each edge's carriers at 300 K", "program": "The DFT code and BoltzTraP2 26.3.1", "known_error": "In our tests against HSE06 with spin–orbit coupling, r²SCAN's mean masses were 8% off for the electrons of 12 semiconductors and 13% off for the holes of nine, which were mostly too light."}, "notes": ["A carrier's mass is the harmonic mean over directions.", "The distance to the next band is the least at one k-point, among the states within 0.1 eV of the edge.", "Coordinates of k are in the reciprocal axes of the conventional cell.", "The remaining notes are on the crystal's structure and ground state.", "The gap in r²SCAN is typically 20 to 30% too narrow, by our tests."], "values": {"electron_mass_mₑ": 1.0, "electron_masses_by_direction_mₑ": {"in the ab plane": 0.82, "along c": 2.2}, "electron_density_of_states_mass_mₑ": 1.7, "effective_density_of_conduction_states_at_300_K_per_cm3": 5.3e+19, "conduction_bottom_at": "near k = (0, 0, 0.33)", "distance_to_the_next_conduction_band_eV": 0.67, "hole_mass_mₑ": 1.1, "hole_masses_by_direction_mₑ": {"in the ab plane": 1.1, "along c": 1.0}, "hole_density_of_states_mass_mₑ": 1.2, "effective_density_of_valence_states_at_300_K_per_cm3": 3.2e+19, "valence_top_at": "Γ", "distance_to_the_next_valence_band_eV": 0.15}, "structure": {"cell": {"a": 7.564, "c": 5.698}, "sites": [["Zn", "3e", 0.5, 0, 0], ["P", "2d", "1/3", "2/3", 0.3819], ["S", "2d", "1/3", "2/3", 0.7404], ["S", "6i", 0.1874, 0.8126, 0.2479]], "relaxed_in": "r²SCAN", "starting_structure": "a calculated one from the Open Quantum Materials Database"}, "ground_state": {"method": "r²SCAN", "program": "dft", "energy_above_hull_meV_per_atom": 83, "magnetic_order": "none"}, "notes_on_the_results": {"notes": ["The remaining notes are on the crystal's structure and ground state.", "The crystal lies 83 meV per atom above another structure of this formula, a measured one (COD 1531661) in space group P-4n2."]}, "run_times": {"this_property": ["r²SCAN single point with band energies, 3 runs (13 atoms, 36 k-points): from 7 s (bands at 6 k-points) to 14 s (bands at 31 k-points) on 4 vCPUs (Intel Xeon), summing to 31 s.", "r²SCAN single point with band energies, 4 runs (13 atoms, 36 k-points): from 7 s (bands at 251 k-points) to 11 s (bands at 320 k-points) on 16 vCPUs, summing to 37 s.", "BoltzTraP2, band interpolation and Boltzmann transport (13 atoms, 4 bands, 456 irreducible k-points): 20 s on 4 vCPUs (AMD EPYC).", "Together these used 13 vCPU-minutes."]}}